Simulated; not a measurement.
{"property": "capture of carriers at a defect's level", "host": "rutile SnO₂", "formula": "SnO2", "space_group": "P4_2/mnm", "defect": "vanadium (V, which isn't a vacancy) on a site of Sn", "symbol": "V_Sn", "level": "(+1/0)", "series": ["Capture at the levels of V_Sn in rutile SnO₂", "Capture at the (+1/0) level of V_Sn in rutile SnO₂, alone and with a neighbouring defect", "Capture at the (+1/0) level of defects on a site of Sn in rutile SnO₂", "Capture at the (+1/0) level of V on a cation's site, in several hosts"], "method": "Every value is calculated by DFT, and not measured, in our plane-wave PAW DFT code. Each is under its method's name: the screened hybrid HSE06; DD-r²SCAN, which is r²SCAN with a share of 1/ε∞ = 0.243 of unscreened exact exchange; the middle-range hybrid HISS; or plain r²SCAN, whose gap is too narrow. The cell has 120 sites, on r²SCAN's lattice, with one mean-value k-point and smooth cutoffs centred on 510 eV (HSE06 and HISS) and 540 eV (DD-r²SCAN and r²SCAN). Each charge's start came from a search of many sites, shapes and spins in r²SCAN and HSE06. HSE06 relaxed those starts. To find two states that a downhill path joins, one charge's structure is then given the other charge and relaxed. Each method relaxed both states at those spins, and followed each along the line through the minima, with closed shells kept unpolarised. Lower electronic states were searched for at both minima's structures, and not at the other points. The points take a looser SCF tolerance than the default, which moved a test's energy by under 0.2 meV. Where the carrier leaves its orbital on the defect, the difference of the two curves is extended as a straight line. Levels have Kumagai and Oba's correction (Phys. Rev. B 89, 195205), and count from that method's own band edges. The ions beyond the cell are added, as a second vibration that a point charge displaces, to the relaxation energies, Huang–Rhys factors, light, barriers and cross-sections. Cross-sections follow Alkauskas, Yan and Van de Walle (Phys. Rev. B 90, 075202), on each method's anharmonic curves. All take HSE06's electron–phonon coupling with the bands within 26 meV of the edge, uncorrected for the cell's charge, and a point charge's Sommerfeld factor at HSE06's harmonic mean mass. That analysis is by our own code. There is no spin–orbit coupling, dispersion term, vibrational entropy or narrowing of the gap by vibrations.", "lab_check": {"result": "This kind missed most of the marks that were set before it was compared with measurements. Only its levels passed. The figures are HSE06's, mostly for Si, Ge and GaN, and no gate oxide or silicon nitride was checked.", "levels": "Passed in HSE06 and DD-r²SCAN, and missed in the other two. 55 of 57 were found, and missed by 0.13 eV on average (10% of the gap), and by up to 0.67. DD-r²SCAN's missed by 0.13, HISS's by 0.18 and r²SCAN's by 0.28. Differences within a host missed by 0.14 eV, which is 90% of their mean size, though those over 0.2 eV had the right sign in 93% of pairs. The only three in oxides (Ga₂O₃ and ZnO) were all about 0.4 eV too shallow (34 to 71% of their depth). HSE06's gaps of GaN and AlN are 8% too narrow, and the other hybrids' 5 to 16% too wide. Oxides' gaps may be further off.", "relaxation_energies": "Missed. 20 were too large by 0.17 eV on average (53% of the measured mean), as an offset and not a factor, and the other hybrids' were larger still. In GaN about 0.07 eV of that comes from how the measured ones are defined. Changes within a host were good to 28%, and those over 0.1 eV had the right sign in 96% of pairs. Ten phonon energies were 37% too low, largely as they leave out the ions beyond the cell.", "light": "Missed. All 16 energies were too low, by 0.45 eV on average (17%; DD-r²SCAN's missed by 12% and HISS's by 11%) and by up to 1.3 in ZnO, though changes over 0.2 eV within a host all had the right sign. Ten widths in GaN were within 11% on average, but their order was unreliable.", "cross_sections": "Missed badly. 30 of 44 got a value. The 16 that release under three times their relaxation energy were off by a median factor of 10, and by up to 10⁵. The other 14 were off by a median factor of about 6,000, and by up to 10¹⁰ or more, nearly all too low, as were all 7 at attractive centres.", "barriers": "Missed. The cross-sections' own had a value for only 11, which missed by 0.02 eV on average, or as much as their size. Of the 16 classical barriers on the curves, 8 were under 0.1 eV, and the rest were 0.12 to 2.3 eV. So a high barrier or a small cross-section here doesn't show that the real capture is slow."}, "known_error": "A random sample, of 69 levels of 25 defects, was repeated in HSE06 in a cell about twice as large, at one k-point. In gaps over 2 eV the levels moved by 0.3% of the gap on average, the relaxation energies by 1.5% of their mean and the barriers by 5% of theirs. In narrower gaps those were 1.3%, 7% and 27%, the last mostly in a few cases. Cross-sections typically moved under twofold, but at worst by over 10⁵ (in Ge). By the later, fuller set of those repeats, about one in nine distances between the minima, and one in seven Huang–Rhys factors, moved by 10% or more. Searching 26 crossings in all coordinates changed their barriers by about 20% of their mean, and lowered 5 by over 0.1 eV. In a small cell, VASP's HSE06 repeated 172 sums of the two relaxation energies to 0.3% of their mean in the wider gaps, and to 0.5% in the narrower. In one more it ended in another electronic state, and was 55% higher. A barrier that rests on an extended curve is rough. Searching 47 defects again, with three times the random moves, found a state that was over 0.1 eV lower at 5 of their 154 stable charges (3%), all in oxides.", "definitions": "Q is the mass-weighted distance along the straight line from the higher charge's minimum (x = 0) to the lower's (x = 1). A charge's relaxation energy is its energy at the other's structure above its own minimum. Its phonon energy is from the cell's curvature along Q about that minimum, and its Huang–Rhys factor counts the phonons in its relaxation. A barrier on the curves is the least classical energy at which the two states meet, with the carrier at its band's edge. Tunnelling or a crossing off the line can make a real activation energy far lower, and a repulsive centre's field adds to it. Marcus's is (released − λ)²/4λ, for the mean relaxation energy λ, where the two are within twofold. A capture is inverted if it releases more than the final charge's relaxation energy. Light's energies are vertical ones, between the level and that band's edge. They're given where they lie in the gap and both charges keep the carrier on the defect, and don't show that it glows. A width is at half height, for a Gaussian. It takes one vibration along the line for all those in the cell, and so is narrower than they would give wherever soft and stiff ones both take part. A cross-section is for direct capture by many phonons alone, into one final structure, and is the coefficient over √(3kT/m), with the density-of-states mass. It leaves out capture through excited or hydrogen-like states, other vibrations, Auger capture and light, so a real one can be far larger. The carrier is taken to be in its band, though many oxides trap holes by themselves. A host's atom between the sites, with an empty site beside it, has sometimes just swung aside by about 1 Å, with its bonds whole. A small v is a vacancy.", "band_gap_eV": {"HSE06": 2.86, "DD-r²SCAN": 3.99, "HISS": 4.05, "r²SCAN": 1.78}, "level_above_valence_band_eV": {"HSE06": 1.11, "DD-r²SCAN": 1.39, "HISS": 1.18, "r²SCAN": 0.79}, "distance_between_the_minima_u½Å": {"HSE06": 2.72, "DD-r²SCAN": 2.81, "HISS": 3.22, "r²SCAN": 1.45}, "longest_move_of_an_atom_Å": {"HSE06": 0.14, "DD-r²SCAN": 0.15, "HISS": 0.16, "r²SCAN": 0.09}, "part_of_each_relaxation_energy_from_ions_beyond_the_cell_eV": 0.28, "states": [{"charge": 1, "net_spin_μB": 0, "structure_in_HSE06": "One V lies on a 6-fold site of Sn, with 6 O at 1.76 to 2.03 Å.", "relaxation_energy_eV": {"HSE06": 0.86, "DD-r²SCAN": 0.91, "HISS": 1.0, "r²SCAN": 0.72}, "phonon_energy_meV": {"HSE06": 30, "DD-r²SCAN": 31, "HISS": 31, "r²SCAN": 43}, "Huang_Rhys_factor": {"HSE06": 23.0, "DD-r²SCAN": 24.0, "HISS": 27.0, "r²SCAN": 14.0}}, {"charge": 0, "net_spin_μB": 1, "structure_in_HSE06": "One V lies on a 6-fold site of Sn, with 6 O at 1.95 to 1.97 Å.", "relaxation_energy_eV": {"HSE06": 1.13, "DD-r²SCAN": 1.24, "HISS": 1.43, "r²SCAN": 0.75}, "phonon_energy_meV": {"HSE06": 30, "DD-r²SCAN": 31, "HISS": 29, "r²SCAN": 43}, "Huang_Rhys_factor": {"HSE06": 32.0, "DD-r²SCAN": 35.0, "HISS": 42.0, "r²SCAN": 14.0}}], "electron_capture": {"reaction": "V_Sn(+1) + e⁻ → V_Sn(0)", "centre": "attractive", "energy_released_eV": {"HSE06": 1.75, "DD-r²SCAN": 2.6, "HISS": 2.87, "r²SCAN": 0.98}, "barrier_on_the_curves_eV": {"HSE06": 0.07, "r²SCAN": 0.02}, "Marcus's_barrier_eV": {"HSE06": 0.14, "DD-r²SCAN": 0.54, "HISS": 0.56, "r²SCAN": 0.02}, "emitted_light_eV": {"HSE06": 0.62, "DD-r²SCAN": 1.36, "HISS": 1.44, "r²SCAN": 0.23}, "its_width_at_0_K_eV": {"DD-r²SCAN": 0.57, "HISS": 0.59}, "absorbed_light_that_frees_the_carrier_eV": {"HSE06": 2.61, "DD-r²SCAN": 3.51, "HISS": 3.87, "r²SCAN": 1.7}, "doubts_on_the_cross_section": "With the coupling at V_Sn(+1) instead, HSE06 gives 6.7e-15 cm². An attractive centre often captures much faster through its hydrogen-like states.", "direct_multiphonon_cross_section_at_300_K_cm²": {"HSE06": 1.2e-16, "DD-r²SCAN": 1.9e-19, "HISS": 1.5e-19, "r²SCAN": 2.1e-16}, "its_range_among_the_hybrids_in_decades": 2.9, "in_HSE06": {"coupling_eV_per_u½Å": 0.0045, "coupling_taken_at": "V_Sn(0)", "Sommerfeld_factor_at_300_K": 7.0, "coefficient_at_300_K_cm³_per_s": 3e-09, "cross_section_cm²": {"150 K": 1.4e-16, "450 K": 1.2e-16}, "its_activation_energy_near_300_K_eV": 0.0}}, "hole_capture": {"reaction": "V_Sn(0) + h⁺ → V_Sn(+1)", "centre": "neutral", "energy_released_eV": {"HSE06": 1.11, "DD-r²SCAN": 1.39, "HISS": 1.18, "r²SCAN": 0.79}, "barrier_on_the_curves_eV": {"HSE06": 0.03, "HISS": 0.01, "r²SCAN": 0.0}, "Marcus's_barrier_eV": {"HSE06": 0.0, "DD-r²SCAN": 0.02, "HISS": 0.0, "r²SCAN": 0.0}, "emitted_light_eV": {"HSE06": 0.25, "DD-r²SCAN": 0.48, "HISS": 0.18, "r²SCAN": 0.07}, "absorbed_light_that_frees_the_carrier_eV": {"HSE06": 2.25, "DD-r²SCAN": 2.63, "HISS": 2.61, "r²SCAN": 1.54}, "doubts_on_the_cross_section": "The coupling along the line is very weak, as it is where symmetry forbids it, so other vibrations, or a band just past the edge, may carry the capture.", "direct_multiphonon_cross_section_at_300_K_cm²": {"HSE06": 7.6e-18, "DD-r²SCAN": 1.6e-18, "HISS": 1.4e-17, "r²SCAN": 3.8e-18}, "its_range_among_the_hybrids_in_decades": 0.9, "in_HSE06": {"coupling_eV_per_u½Å": 0.0008, "coupling_taken_at": "V_Sn(+1)", "Sommerfeld_factor_at_300_K": 1.0, "coefficient_at_300_K_cm³_per_s": 7.5e-11, "cross_section_cm²": {"150 K": 9.4e-18, "450 K": 6.7e-18}, "its_activation_energy_near_300_K_eV": -0.01}}, "agreement_between_methods": {"the_level_lies": {"in the gap's lower half": "HSE06, DD-r²SCAN, HISS and r²SCAN"}, "the_lower_barrier_on_the_curves_is": {"neither, within 0.05 eV or both too high": "HSE06 and r²SCAN", "the hole's": "DD-r²SCAN and HISS"}, "the_electron's_capture_is": {"inverted": "HSE06, DD-r²SCAN, HISS and r²SCAN"}, "the_hole's_capture_is": {"inverted": "HSE06, DD-r²SCAN, HISS and r²SCAN"}, "range_of_λ_among_the_hybrids_as_percent_of_its_mean": 20}, "atoms_in_HSE06": {"orbital_that_takes_the_carrier": "By Löwdin's projections at x = 0.5 and one k-point, which can make like atoms differ, it has 81% on V1 (mostly d), and 1% on the half of the atoms that is furthest from the defect.", "bonds_and_near_distances_that_change_most_Å_from_+1_to_0": ["O1–V1 1.759 → 1.967", "O2–V1 1.759 → 1.967", "O1–Sn1 2.230 → 2.076", "Sn2–O2 2.230 → 2.076", "Sn4–O1 2.217 → 2.078", "Sn3–O2 2.216 → 2.078"], "columns": "atom | place at x = 0, in Å from the defect's middle | move to x = 1, in Å | moments at x = 0 and 1, in μB | Bader charges likewise", "nearest_atoms": ["V1 | 0.00 0.00 0.00 | 0.09 -0.09 0.00 | 0.00 0.97 | 2.49 2.33", "O1 | -0.77 0.77 -1.38 | -0.02 0.03 -0.13 | 0.00 0.00 | -1.11 -1.26", "O2 | -0.77 0.77 1.38 | -0.02 0.03 0.13 | 0.00 0.00 | -1.11 -1.26", "O3 | -1.28 -1.46 0.00 | -0.01 -0.01 0.00 | 0.00 -0.01 | -1.23 -1.26", "O4 | 1.46 1.28 0.00 | 0.01 0.00 0.00 | 0.00 -0.01 | -1.23 -1.26", "O5 | 0.98 -0.98 -1.49 | 0.00 0.00 -0.03 | 0.00 0.00 | -1.26 -1.26", "O6 | 0.98 -0.98 1.49 | 0.00 0.00 0.03 | 0.00 0.00 | -1.26 -1.26", "Sn1 | 0.15 -0.15 -3.18 | -0.06 0.06 0.02 | 0.00 0.01 | 2.62 2.62", "Sn2 | 0.15 -0.15 3.18 | -0.06 0.06 -0.02 | 0.00 0.01 | 2.62 2.62", "Sn3 | -2.33 2.34 1.58 | 0.07 -0.07 0.01 | 0.00 0.00 | 2.62 2.62", "Sn4 | -2.33 2.34 -1.58 | 0.07 -0.07 -0.01 | 0.00 0.00 | 2.62 2.62"]}, "curves_in_HSE06": {"columns": "x | Q in u½Å | the cell's energy in eV above its own minimum, of V_Sn(+1) | of V_Sn(0). Brackets mark a point that the curve leaves out, as one charge's electrons are changing their state there or before it, and a dash one that wasn't obtained.", "points": ["-1.34 | -3.64 | 2.655 | –", "-1.06 | -2.88 | 1.451 | (3.741)", "-0.76 | -2.07 | 0.650 | 3.038", "-0.45 | -1.23 | 0.199 | 1.941", "0.00 | 0.00 | 0.000 | 0.854", "0.25 | 0.68 | 0.045 | 0.467", "0.50 | 1.36 | 0.165 | 0.204", "0.75 | 2.04 | 0.345 | 0.051", "1.00 | 2.72 | 0.577 | 0.000", "1.42 | 3.85 | 1.090 | 0.142", "1.85 | 5.02 | 1.842 | 0.616", "2.26 | 6.14 | 2.845 | 1.425", "2.66 | 7.24 | 4.201 | 2.632"]}, "host_crystal": {"primitive_cell_Å": ["0.0000 0.0000 3.2007", "4.7596 0.0000 0.0000", "0.0000 4.7596 0.0000"], "supercell_matrix": [[-2, 2, -1], [2, -1, -2], [-2, -2, 1]], "nearest_image_Å": 12.4, "means_over_directions_in_r²SCAN": {"optical_permittivity": 4.12, "static_permittivity": 11.2, "mean_longitudinal_optical_phonon_meV": 79}, "masses_of_one_band_and_valley_in_HSE06": {"electron": {"density_of_states": 0.23, "harmonic_mean": 0.23}, "hole": {"density_of_states": 1.4, "harmonic_mean": 1.4}}}, "run_times": ["HSE06 relaxation and search for lower electronic states in our DFT code, 3 runs (120 atoms): 19 to 34 s each on one H100.", "HSE06 in our DFT code: both charges' relaxations, the points of both curves, and the searches for lower electronic states (120 atoms): 132 s on one H100.", "HSE06 relaxation of the perfect supercell, and band edges in the primitive cell, in our DFT code (120 atoms): 16 s on one H200.", "HSE06 electron–phonon couplings with the band edges in our DFT code (120 atoms): 102 s on one H100.", "DD-r²SCAN in our DFT code: both charges' relaxations, the points of both curves, and the searches for lower electronic states (120 atoms): 166 s on one H100.", "DD-r²SCAN relaxation of the perfect supercell, and band edges in the primitive cell, in our DFT code (120 atoms): 12 s on one H200.", "HISS in our DFT code: both charges' relaxations, the points of both curves, and the searches for lower electronic states (120 atoms): 205 s on one H100.", "HISS relaxation of the perfect supercell, and band edges in the primitive cell, in our DFT code (120 atoms): 22 s on one H200.", "r²SCAN in our DFT code: both charges' relaxations, the points of both curves, and the searches for lower electronic states (120 atoms): 516 s on 32 vCPUs (AMD EPYC 9755).", "r²SCAN relaxation of the perfect supercell, and band edges in the primitive cell, in our DFT code (120 atoms): 14 s on 32 vCPUs (Intel Xeon)."]}